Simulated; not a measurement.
{"formula": "Sr4CoSbO8", "space_group": "Cmmm", "property": "magnetic ground state among collinear orders", "method": {"name": "r²SCAN+U (U = 2.3 eV on Co)", "program": "dft", "known_error": "On oxides and halides with a U in our tests, it told rightly whether a magnet has a net moment or is an antiferromagnet in 158 of 184, missed measured ordered moments by 0.3 μB on average, and gave an order to 10 of 11 that really have none. Its competing phases and elements may have used one too. Put on one zero, their energies agreed within 0.13 meV per atom in nine of ten, but about one magnetic run in fifty ended in another state."}, "notes": ["The moments are spins alone, and a site's is that within a sphere whose radius is about 0.4 of its atom's shortest bond.", "A label such as O1 counts that element's sites, in the structure's order.", "The values with spin–orbit coupling rest on a further run, with no atom moved and the spins started along c. All the others leave it out.", "In our tests on oxides, the gap in r²SCAN with a U missed measured ones by 0.5 eV on average, and was about as often too wide as too narrow."], "caution": "Some of these results are doubtful; see the notes after them.", "structure": {"cell": {"a": 5.641, "b": 12.405, "c": 5.635}, "sites": [["Sr", "4i", 0, 0.3553, 0], ["Sr", "4j", 0, 0.142, 0.5], ["Co", "2a", 0, 0, 0], ["Sb", "2c", 0.5, 0, 0.5], ["O", "4i", 0, 0.1568, 0], ["O", "4j", 0, 0.3383, 0.5], ["O", "8o", 0.2547, 0, 0.2549]], "relaxed_in": "r²SCAN+U (U = 2.3 eV on Co)", "starting_structure": "a calculated one, made by putting other elements into a structure from the Materials Project or the Crystallography Open Database and relaxing it with the learned potential PET-OMat"}, "values": {"magnetic_order": "antiferromagnetic", "kind_of_order_is_decided_in_this_method": false, "net_moment_μB_per_formula_unit": 0.0, "site_moments_μB": {"Co": [2.99, -2.99], "O1": [0.21, -0.21], "O3": [0.04, -0.04]}, "with_spin_orbit": {"sizes_of_spin_moments_μB": {"Co": 2.99, "O": {"from": 0.0, "to": 0.21}}}, "without_it_on_the_same_k_points": {"sizes_of_spin_moments_μB": {"Co": 2.99, "O": {"from": 0.0, "to": 0.21}}}, "list_of_orders": [{"order": "the ground state's order (spins opposed in all of the Co–Co pairs at 5.64 Å and half at 6.81 Å)", "energy_meV_per_magnetic_atom": -19.5}, {"order": "spins opposed in half of the Co–Co pairs at 5.64 Å and none at 6.81 Å", "energy_meV_per_magnetic_atom": -9.2}, {"order": "spins opposed in half of the Co–Co pairs at 5.64 Å and all at 6.81 Å", "energy_meV_per_magnetic_atom": -9.1}, {"order": "spins opposed in half of the Co–Co pairs at 5.64 Å and half at 6.81 Å", "energy_meV_per_magnetic_atom": -8.8}, {"order": "parallel spins", "energy_meV_per_magnetic_atom": 0}]}, "ground_state": {"method": "r²SCAN+U", "program": "dft", "energy_above_hull_meV_per_atom": 0}, "notes_on_the_results": {"notes": ["By their coarse meshes of k-points, the list's energies can be several meV off.", "Spins are opposed in all of the Co–Co pairs at 5.64 Å and in half at 6.81 Å. The spins form alternating (111) layers, 3.8 Å apart.", "This is the lowest state found from seven collinear starts. The list's distances and energies, per Co, are from rougher runs with fewer k-points, on the structure relaxed from parallel spins. With the full k-points, and relaxed only where that promised a gain, this state lies 19.4 meV per Co below parallel spins. Relaxing this order promised next to no gain, so its structure is the one to which the parallel start relaxed. The list leaves out further states, from −0.5 up.", "The electrons with a U may settle in several states, and this is the lowest that a search found in this cell."]}}